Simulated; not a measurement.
{"formula": "RbYCuBr5", "space_group": "C2/c", "property": "Bader charges", "method": {"name": "r²SCAN+rVV10, with Bader's analysis of the density", "program": "our DFT code", "known_error": "In our tests on over 100 crystals, our DFT code's and VASP's mean charges of an element differed by 0.01 e in the median, and by about 0.3 e at most, in perchlorates, where our DFT code's match a calculation with all the electrons."}, "notes": ["A Bader charge is not an oxidation state: in a salt it's usually smaller, and in an alloy it also counts how the atoms share the space.", "Our own script averages the atoms' charges, and gives any maximum of the density on a bond between two like atoms of a non-metal or metalloid to those atoms.", "The remaining notes are on the crystal's structure and ground state.", "r²SCAN binds monovalent Cu in halides too weakly against divalent Cu and the metal, by 0.3 to 0.5 eV for each Cu atom in our tests against measurement. So it makes the real CuCl, CuBr and CuI unstable, and halides with less Cu too stable.", "r²SCAN+rVV10 puts Cu's and Ag's filled d levels too high, so such a compound's gap is typically 1 to 2 eV too narrow, and can close."], "structure": {"cell": {"a": 9.085, "b": 12.111, "c": 10.22, "beta": 111.43}, "sites": [["Rb", "4e", 0, 0.3642, 0.25], ["Y", "4a", 0, 0, 0], ["Cu", "4e", 0, 0.6875, 0.25], ["Br", "4e", 0, 0.0881, 0.25], ["Br", "8f", 0.1192, 0.2053, 0.6139], ["Br", "8f", 0.1929, 0.4199, 0.9438]], "relaxed_in": "r²SCAN+rVV10", "starting_structure": "a calculated one from the Alexandria database"}, "values": {"mean_charges_e": {"Rb": 0.86, "Y": 2.08, "Cu": 0.57, "Br": -0.7}, "mean_basin_volumes_Å3": {"Rb": 29.3, "Y": 14.8, "Cu": 16.1, "Br": 39.8}}, "ground_state": {"method": "r²SCAN+rVV10", "program": "our DFT code", "energy_above_hull_meV_per_atom": 53, "magnetic_order": "none"}, "run_times": {"this_property": ["Our DFT code, r²SCAN+rVV10 single point with Bader charges (16 atoms, 84 k-points): 17 s on 16 vCPUs (Intel Xeon)."]}}